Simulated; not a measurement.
{"formula": "BaFeCoAs2", "space_group": "I-4m2", "property": "relaxed structure and formation energy", "method": {"name": "r²SCAN", "program": "dft", "known_error": "On magnetic metals in our tests, it missed measured formation enthalpies by 0.08 eV per atom and volumes by 2% on average. Its competing phases and elements may have used any of our builds. Put on one zero, their energies agreed within 0.13 meV per atom in nine of ten, but about one magnetic run in fifty ended in another state."}, "notes": ["A learned potential took the relaxation's first steps, and DFT finished it. No distortion of lower symmetry was looked for, except any that an order of spins or orbitals brings, so the crystal may be unstable against one.", "The hull is built from a list of measured and predicted phases of these elements, in the same method. Most of those were relaxed by a learned potential and then loosely by DFT, which in a few left the potential's cell as it was.", "In our tests the cohesive energies of 22 transition metals missed by 0.4 eV per atom on average, and a compound carries its elements' errors in proportion.", "The states at the Fermi level are averaged over about 0.1 eV.", "Our list of phases has no other structure of this formula, so none was compared.", "r²SCAN puts the magnetic metals Cr, Fe and Co too low in energy beside many of their compounds, so one that has been made can seem unstable, most of all where that element is among its competing phases. In our tests, the formation energies of CoSb, Co₂P, Zr₂Co, HfCo₂, FeGe, FeSi and Cr₃Si lay about 0.1 to 0.2 eV per atom above measured ones, but those of Pt's alloys with Cr or Fe (CrPt₃, FePt, FePt₃ and Fe₃Pt) lay about as far below.", "r²SCAN can give a metal moments that are too large, or that the real one lacks, and can choose the wrong order."], "caution": "Some of these results are doubtful; see the notes after them.", "values": {"formation_energy_eV_per_atom": -0.641, "energy_above_hull_meV_per_atom": 48, "cohesive_energy_eV_per_atom": 4.08, "band_gap_eV": 0.0, "states_at_fermi_level_per_eV_per_atom": 0.39, "unenhanced_sommerfeld_coefficient_mJ_per_K2_per_mol_of_atoms": 0.91, "density_g_per_cm3": 6.43, "volume_Å3_per_atom": 20.76, "magnetic_order": "antiferromagnetic", "kind_of_order_is_decided_in_this_method": true, "net_moment_μB_per_formula_unit": 0.0, "dimensions_of_bonding": 3, "is_polar": false, "nearest_neighbours_Å": {"Co–As": 2.4, "Fe–As": 2.4, "Ba–As": 3.42}, "neighbours": {"Ba": "8 As at 3.42 Å [BaAs₈ cube]", "Fe": "4 As at 2.40 Å and 4 Co at 2.83 Å [FeAs₄ tetrahedron]", "Co": "4 As at 2.40 Å and 4 Fe at 2.83 Å [CoAs₄ tetrahedron]", "As": "2 Fe at 2.40 Å, 2 Co at 2.40 Å and 4 Ba at 3.42 Å"}, "shortest_distances_of_other_pairs_Å": {"Ba–Fe": 3.81, "Ba–Co": 3.81, "Ba–Ba": 4.0, "Fe–Fe": 4.0, "Co–Co": 4.0}, "lowest_mixture_of_other_formulas": [{"formula": "Ba3As4", "space_group": "Fdd2", "share_of_atoms": 0.42, "formation_energy_eV_per_atom": -1.203, "structure_is_by_analogy": true}, {"formula": "FeCo", "space_group": "Pm-3m", "share_of_atoms": 0.32, "formation_energy_eV_per_atom": -0.219, "structure_is_from": "the Materials Project"}, {"formula": "CoAs3", "space_group": "Im-3", "share_of_atoms": 0.16, "formation_energy_eV_per_atom": -0.285, "structure_is_from": "the Materials Project"}, {"formula": "BaFe2As2", "space_group": "I4/mmm", "share_of_atoms": 0.1, "formation_energy_eV_per_atom": -0.684, "structure_is_from": "the Materials Project"}], "energy_above_that_mixture_meV_per_atom": 48}, "structure": {"cell": {"a": 3.998, "c": 12.99}, "sites": [["Ba", "2a", 0, 0, 0], ["Fe", "2c", 0, 0.5, 0.25], ["Co", "2d", 0, 0.5, 0.75], ["As", "4e", 0, 0, 0.3522]], "relaxed_in": "r²SCAN", "before_relaxation": {"source": "a calculated one from the Alexandria database", "space_group": "I-4m2", "cell": {"a": 3.921, "c": 12.907}, "sites": [["Ba", "2a", 0, 0, 0], ["Fe", "2c", 0, 0.5, 0.25], ["Co", "2d", 0, 0.5, 0.75], ["As", "4e", 0, 0, 0.347]]}}, "notes_on_the_results": {"notes": ["Through its 8 As, Ba shares faces with 4 Ba, edges with 4 Ba, 4 Fe and 4 Co, and corners with 8 Fe and 8 Co. Through its 4 As, Fe shares edges with 4 Ba and 4 Co, and corners with 8 Ba and 4 Fe (Fe–As–Fe 113°). Through its 4 As, Co shares edges with 4 Ba and 4 Fe, and corners with 8 Ba and 4 Co (Co–As–Co 113°).", "The formation energy is relative to bcc Ba, ferromagnetic bcc Fe, ferromagnetic fcc Co (lower in r²SCAN than its usual form) and black As (not its usual form).", "The relaxed crystal is itself among the listed phases, one from our own calculations.", "In its magnetic order, a distortion strains the crystal by up to 1.2%, which is averaged out in the structure that is given."]}, "run_times": {"relaxation_and_ground_state": ["The learned potential PET-OMat, first guess at the structure, which DFT may not use (5 atoms): 8 s on 4 vCPUs (Intel Xeon).", "r²SCAN single point, 2 runs (spin-polarised): 31 s (10 atoms, 196 k-points, light settings) and 78 s (5 atoms, 100 k-points) on 4 vCPUs (AMD EPYC).", "r²SCAN relaxation, 2 runs (5 atoms, 400 k-points): 17 s (6 steps) and 23 s (spin-polarised, 5 steps) on 4 vCPUs (AMD EPYC).", "r²SCAN relaxation, 4 runs (spin-polarised, 5 steps): from 17 s (10 atoms, 200 k-points) to 62 s (20 atoms, 100 k-points) on 16 vCPUs (AMD EPYC), summing to 2.4 min.", "r²SCAN single point, 15 runs: from 9 s (5 atoms, 400 k-points, light settings) to 34 s (10 atoms, 200 k-points, spin-polarised, light settings) on 4 vCPUs (AMD EPYC), summing to 5.2 min.", "r²SCAN single point, 6 runs (spin-polarised): from 18 s (10 atoms, 288 k-points, light settings) to 92 s (10 atoms, 512 k-points) on 16 vCPUs (AMD EPYC), summing to 4.3 min.", "r²SCAN single point with band energies (10 atoms, 512 k-points, bands at 200 k-points, spin-polarised): 60 s on 16 vCPUs (AMD EPYC).", "Together these used 2.6 vCPU-hours."]}}